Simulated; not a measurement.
{"formula": "MgTiO3", "space_group": "R-3", "property": "an error bar on a formation energy", "method": {"name": "BEEF-vdW's ensemble, starting from the crystal as relaxed in r²SCAN", "program": "VASP 6.6.1", "settings": {"compare": "elements"}, "run_in": "BEEF-vdW", "as_run": ["Energies in BEEF-vdW, by VASP. Each spread is one standard deviation over its ensemble of functionals, with the structures and densities held.", "The crystal was relaxed again in BEEF-vdW, without spin, as its ground state had no moments, and its volume grew by 3.9%."], "by_quantity": ["formation energy: BEEF-vdW, with its ensemble's spread"], "in_general": "The crystal, its elements and competing phases are relaxed in BEEF-vdW, a trained functional with an ensemble of variants (Wellendorff et al., 2012). Of our 124 nonmagnetic compounds, 65% had a measured enthalpy within one spread. BEEF-vdW's formation enthalpies were 0.18 eV per atom too shallow for insulators, 0.12 for carbides, nitrides and borides, and about right for intermetallics. The spread misses errors that all variants share, as in NiO. VASP gives the energies, their parts, forces and stresses, and ASE makes the ensemble's members from the parts. Our own scripts step the structures to their minima, take differences between phases, and work out the members' spread and shares."}, "notes": ["Energies in BEEF-vdW, by VASP. Each spread is one standard deviation over its ensemble of functionals, with the structures and densities held.", "It wasn't set against any competing phase."], "values": {"formation_energy_in_BEEF-vdW_in_eV_per_atom": -2.987, "spread_of_the_formation_energy_over_BEEF-vdW's_ensemble_in_eV_per_atom": 0.304}, "structure": {"cell": {"a": 5.054, "c": 13.879}, "sites": [["Mg", "6c", 0, 0, 0.1454], ["Ti", "6c", 0, 0, 0.356], ["O", "18f", 0.0177, 0.3717, 0.92]], "relaxed_in": "r²SCAN", "starting_structure": "a measured one from the Crystallography Open Database"}, "notes_on_the_results": {"notes": ["The crystal was relaxed again in BEEF-vdW, without spin, as its ground state had no moments, and its volume grew by 3.9%.", "Formation energy: −2.987 eV per atom, with a spread of 0.304, from hcp Mg (space group P6_3/mmc), hcp Ti (space group P6_3/mmc) and O₂ molecules."], "on_the_method": {"uncertainty_of_the_calculation": {"formation energy": "0.3 eV per atom"}}}, "run_times": {"this_calculation": ["VASP, BEEF-vdW single point, 2 runs (10 atoms): 25 s (4×4×4 k-mesh, light settings) and 65 s (6×6×6 k-mesh) on 16 vCPUs.", "The learned potential PET-OMat, finite-difference Hessian to precondition DFT's relaxation (10 atoms): 6 s on 4 vCPUs (AMD EPYC).", "VASP, BEEF-vdW relaxation (10 atoms, 4×4×4 k-mesh, 4 steps): 1.7 min on 16 vCPUs (Intel Xeon).", "VASP, BEEF-vdW single point with its error ensemble, 4 runs: from 26 s (2 atoms, 3,179 k-points) to 4.4 min (2 atoms, 1 k-point, spin-polarised) on 16 vCPUs, summing to 6.8 min.", "Together these used 2.7 vCPU-hours."]}}